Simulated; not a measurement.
{"material": "amorphous SiO₂/largely crystalline HfO₂ with an oxide layer of 75% Zr and 25% Sc", "family": "dipole layers between amorphous silica and largely crystalline hafnia", "design": {"dopant": "Zr", "codopant": "Sc", "share": 25}, "added_cations_1e14_per_cm2": {"Sc": 1.81, "Zr": 5.44}, "method": "Learned potentials made this structure. NEP89 quenched the two films, and PET-MAD relaxed them, and then, with every mass set to 25 u, melted the middle of the stack at 5000 K, held it at 3200 K for 4.5 ps, cooled it to 1400 K in 9 ps and then to 100 K, and relaxed it. r²SCAN at 500 eV (PAW, Γ point, dipole correction) then relaxed it for up to 12 steps, towards 0.12 eV/Å. Atoms tagged 0 stayed where the potentials put them, and those tagged 2 moved as one body. The undoped stacks' and crystalline oxides' values were calculated beforehand in the DFT code, with the same PAW files. A threshold shift is the vacuum step of a blank, which is the same stack with a layer of HfO₂, less this stack's.", "check_against_measurements": "This method missed its check: for six elements, differences between mean shifts were 0.32 V off, where 0.25 was allowed and predicting no change gives 0.44. That supports a large change's direction, and not its size. The other quantities are unchecked. Measured with Sc alone, in other stacks: −0.05 V for a whole film of its oxide, with fixed charge taken out (Adachi et al., ECS Transactions 11(4), 157, 2007). No measured shift was compared for Zr.", "limits": "There is no silicon channel, gate metal or fixed charge, and the layer was put at the interface by hand. The potentials have no explicit long-range electrostatics. PET-MAD's energies favour large dipoles more than r²SCAN's do, so it probably exaggerates differences between layers. The slab's free faces can set its gap. The melt's height is fixed by an assumed volume for each oxide, which the added thickness mostly repeats.", "note": "This is one small glass. Its step scatters from glass to glass by 0.6 to 1.2 V, depending on the layer, so only the mean of many is a prediction. A state's shares are as the DFT code divides it among the atoms, and another division would give other shares.", "zero_of_the_shifts": "The blank only adds HfO₂ to HfO₂, which should shift nothing, yet its vacuum step lies 0.26 ± 0.05 V from that of the stack with no layer, for an unknown cause. So the zero of these shifts is unsure by about that much, and those from the blank were mostly more negative than the measured ones. This layer's mean shift is negative from the blank and positive from the stack with no layer, so the calculation doesn't show which way it moves a threshold.", "threshold_shift_of_all_cells_V": {"mean": -0.095, "standard_error": 0.066, "cells": 127, "mean_from_the_stack_with_no_layer": 0.167}, "r2SCAN": {"vacuum_step_hafnia_less_silica_eV": -0.158, "slab_gap_eV": 3.357, "highest_filled_state_shares": {"Si": 0.0, "O": 0.95, "Hf": 0.04, "Zr": 0.0, "Sc": 0.01}, "lowest_empty_state_shares": {"Si": 0.34, "O": 0.54, "Hf": 0.0, "Zr": 0.13, "Sc": 0.0}, "threshold_shift_V": -1.235, "largest_force_left_eV_per_angstrom": 0.05, "dopants": {"Sc": {"effective_coordination_number": 5.86, "oxygen_bond_angstrom": 2.152, "share_of_its_oxygens_on_Si": 0.08, "share_of_its_oxygens_on_Hf": 0.83}, "Zr": {"effective_coordination_number": 5.17, "oxygen_bond_angstrom": 2.067, "share_of_its_oxygens_on_Si": 0.32, "share_of_its_oxygens_on_Hf": 0.45}}, "Si_O_Si_bridges": 43, "oxygens_on_one_Si": 9, "O_O_bonds": 0}, "structure_from_the_learned_potentials": {"cell_angstrom": [10.5, 10.5, 29.0], "elements": "Si O O O O O O O O O Si Si O Si O O O O O Si O O Si Si Si O O Si O O O O O Si Si Si Si O O O Si O Si O O Si O Si O O O O O O O Si Si O O Si O Si Si O O Si O O O O O Si Hf Hf O Hf Hf O O O Hf O Hf O O O O O O O O O O O Hf Hf O O O O O O O O O O O Hf O O O Hf O Hf Hf O Hf O O Hf O Hf Hf O O Hf O O Hf O O Hf Hf O Hf O O O Hf O Hf O O Hf O O O Zr O O Zr Zr Sc O O Zr O O O O O O Zr O O Sc Zr", "tags": "01001000000011111010000110011010001111010101011010101011001001100001111011121212221222222221112211222112122112121211121212221112211121211112122111111111111111111111111", "positions_angstrom": [[1.001, 0.464, 6.225], [0.79, 9.274, 9.947], [0.733, 9.462, 5.598], [10.414, 1.648, 5.884], [2.694, 9.179, 11.848], [9.079, 9.995, 8.562], [3.467, 5.588, 7.437], [7.79, 6.24, 5.237], [2.524, 7.428, 5.612], [0.857, 7.606, 7.55], [3.625, 1.691, 6.689], [9.263, 5.832, 5.82], [9.382, 2.212, 12.267], [4.228, 9.733, 11.781], [7.784, 2.372, 10.182], [1.516, 6.325, 14.833], [7.067, 6.526, 11.604], [1.061, 4.887, 7.787], [0.248, 10.346, 12.26], [0.24, 6.236, 8.18], [2.949, 3.075, 7.176], [9.174, 3.035, 7.917], [0.988, 7.881, 5.948], [6.905, 5.034, 10.942], [4.253, 3.558, 10.505], [4.939, 6.402, 5.289], [7.831, 2.153, 5.859], [0.155, 1.393, 11.69], [0.146, 6.289, 9.817], [4.55, 7.909, 7.369], [4.863, 2.199, 9.844], [6.599, 3.22, 7.917], [0.977, 0.293, 7.831], [2.572, 4.368, 8.05], [7.827, 2.412, 11.827], [0.054, 10.455, 9.094], [0.29, 6.329, 11.385], [7.451, 8.968, 10.427], [10.41, 6.859, 5.227], [5.33, 8.532, 12.052], [3.802, 6.824, 6.404], [7.935, 4.829, 9.684], [9.294, 2.764, 6.293], [7.309, 4.008, 12.188], [5.089, 1.95, 6.021], [6.36, 7.886, 10.981], [2.982, 4.112, 9.597], [7.906, 3.385, 8.894], [1.507, 2.126, 12.061], [3.947, 0.714, 7.922], [5.446, 1.323, 18.126], [9.305, 6.053, 7.444], [10.454, 1.238, 10.072], [6.349, 5.993, 7.399], [3.902, 3.356, 12.032], [2.614, 6.563, 16.002], [7.565, 9.588, 8.893], [6.233, 4.165, 5.462], [0.542, 7.741, 12.024], [6.339, 5.727, 5.792], [6.504, 0.295, 8.667], [4.988, 0.74, 9.164], [1.12, 9.204, 11.535], [2.498, 0.951, 5.777], [7.126, 8.416, 7.874], [6.422, 2.822, 6.33], [9.533, 4.225, 5.568], [8.891, 4.313, 14.482], [5.584, 7.3, 9.681], [5.43, 4.694, 10.422], [4.493, 10.144, 10.237], [5.906, 7.376, 8.104], [1.819, 2.788, 19.711], [8.99, 2.574, 19.704], [7.138, 6.94, 19.812], [8.831, 7.052, 23.344], [5.38, 7.934, 19.675], [1.828, 8.307, 21.76], [3.519, 5.208, 16.257], [1.831, 0.332, 21.954], [3.58, 9.719, 22.243], [5.33, 8.307, 21.762], [8.789, 10.404, 16.198], [0.083, 5.903, 23.767], [3.58, 3.096, 23.715], [8.83, 5.58, 21.958], [0.08, 8.342, 23.716], [5.329, 3.056, 21.758], [7.076, 3.095, 23.714], [7.08, 8.345, 23.719], [3.582, 0.656, 23.768], [8.909, 3.951, 18.237], [0.331, 6.915, 19.573], [8.439, 1.442, 17.837], [3.581, 4.468, 22.243], [0.08, 9.717, 22.246], [2.206, 0.569, 14.456], [3.668, 4.224, 20.16], [0.081, 3.094, 23.712], [7.079, 0.655, 23.773], [1.831, 3.057, 21.758], [6.959, 9.43, 20.183], [4.8, 10.163, 15.574], [3.581, 5.905, 23.77], [8.325, 9.337, 17.859], [8.83, 8.307, 21.762], [5.332, 0.331, 21.954], [1.748, 8.354, 19.541], [0.028, 4.491, 16.365], [5.329, 5.582, 21.955], [8.883, 6.47, 18.014], [7.08, 9.718, 22.248], [7.664, 1.671, 15.354], [1.832, 7.052, 23.342], [5.317, 2.802, 19.652], [2.123, 3.398, 14.659], [7.016, 0.198, 18.681], [8.829, 0.331, 21.959], [7.143, 1.673, 20.062], [5.331, 1.803, 23.342], [4.786, 2.46, 14.778], [8.83, 1.803, 23.343], [5.33, 7.053, 23.344], [7.079, 5.906, 23.768], [2.713, 1.581, 17.19], [3.745, 0.187, 18.357], [4.858, 3.836, 17.962], [0.081, 0.655, 23.769], [1.832, 1.804, 23.341], [0.073, 4.198, 20.102], [2.087, 9.592, 17.85], [0.118, 5.355, 18.318], [7.079, 4.468, 22.243], [3.51, 1.645, 19.779], [0.081, 4.468, 22.242], [3.62, 9.503, 20.056], [6.898, 4.237, 19.968], [0.223, 1.666, 19.511], [7.182, 5.47, 18.375], [1.833, 5.582, 21.952], [1.368, 0.291, 16.141], [3.576, 8.346, 23.713], [8.83, 3.057, 21.76], [3.6, 5.425, 18.444], [1.922, 4.153, 18.255], [3.51, 7.002, 19.714], [5.423, 6.533, 17.979], [3.048, 2.034, 13.366], [3.664, 7.744, 15.722], [7.21, 9.586, 15.184], [6.987, 4.936, 14.588], [0.582, 4.638, 14.456], [3.657, 3.172, 16.3], [1.918, 6.665, 17.516], [0.19, 5.12, 12.333], [8.894, 3.068, 16.343], [0.099, 9.374, 20.109], [6.496, 6.722, 14.943], [4.432, 0.429, 12.832], [10.423, 9.456, 15.836], [10.287, 1.565, 16.037], [6.906, 1.391, 12.6], [5.544, 8.41, 16.01], [7.103, 4.381, 16.434], [5.399, 9.225, 18.024], [8.968, 8.053, 19.546], [6.067, 0.808, 14.427]]}, "structure_after_r2SCAN": {"cell_angstrom": [10.5, 10.5, 29.0], "elements": "Si O O O O O O O O O Si Si O Si O O O O O Si O O Si Si Si O O Si O O O O O Si Si Si Si O O O Si O Si O O Si O Si O O O O O O O Si Si O O Si O Si Si O O Si O O O O O Si Hf Hf O Hf Hf O O O Hf O Hf O O O O O O O O O O O Hf Hf O O O O O O O O O O O Hf O O O Hf O Hf Hf O Hf O O Hf O Hf Hf O O Hf O O Hf O O Hf Hf O Hf O O O Hf O Hf O O Hf O O O Zr O O Zr Zr Sc O O Zr O O O O O O Zr O O Sc Zr", "tags": "01001000000011111010000110011010001111010101011010101011001001100001111011121212221222222221112211222112122112121211121212221112211121211112122111111111111111111111111", "positions_angstrom": [[1.001, 0.464, 6.225], [0.785, 9.276, 9.944], [0.733, 9.462, 5.598], [10.414, 1.648, 5.884], [2.685, 9.145, 11.808], [9.079, 9.995, 8.562], [3.467, 5.588, 7.437], [7.79, 6.24, 5.237], [2.524, 7.428, 5.612], [0.857, 7.606, 7.55], [3.625, 1.691, 6.689], [9.263, 5.832, 5.82], [9.357, 2.189, 12.25], [4.222, 9.679, 11.751], [7.789, 2.364, 10.157], [1.658, 6.249, 14.572], [7.074, 6.499, 11.586], [1.061, 4.887, 7.787], [0.235, 10.358, 12.239], [0.24, 6.236, 8.18], [2.949, 3.075, 7.176], [9.174, 3.035, 7.917], [0.988, 7.881, 5.948], [6.901, 5.015, 10.913], [4.261, 3.547, 10.473], [4.939, 6.402, 5.289], [7.831, 2.153, 5.859], [0.151, 1.409, 11.677], [0.133, 6.349, 9.793], [4.55, 7.909, 7.369], [4.868, 2.194, 9.81], [6.599, 3.22, 7.917], [0.977, 0.293, 7.831], [2.572, 4.368, 8.05], [7.811, 2.383, 11.799], [0.054, 10.456, 9.097], [0.308, 6.341, 11.354], [7.445, 8.953, 10.42], [10.41, 6.859, 5.227], [5.304, 8.466, 12.024], [3.802, 6.824, 6.404], [7.944, 4.831, 9.668], [9.294, 2.764, 6.293], [7.291, 3.983, 12.154], [5.089, 1.95, 6.021], [6.365, 7.858, 10.971], [2.984, 4.113, 9.588], [7.906, 3.385, 8.894], [1.479, 2.175, 12.056], [3.947, 0.714, 7.922], [5.605, 1.333, 17.903], [9.305, 6.053, 7.444], [10.463, 1.248, 10.057], [6.349, 5.993, 7.399], [3.92, 3.335, 11.993], [2.763, 6.534, 15.728], [7.565, 9.588, 8.893], [6.233, 4.165, 5.462], [0.516, 7.742, 12.02], [6.339, 5.727, 5.792], [6.504, 0.295, 8.667], [4.987, 0.726, 9.162], [1.104, 9.202, 11.537], [2.498, 0.951, 5.777], [7.126, 8.416, 7.874], [6.422, 2.822, 6.33], [9.533, 4.225, 5.568], [9.012, 4.304, 14.293], [5.588, 7.276, 9.673], [5.432, 4.687, 10.383], [4.491, 10.114, 10.214], [5.906, 7.376, 8.104], [1.988, 2.773, 19.456], [9.148, 2.55, 19.479], [7.269, 6.911, 19.575], [8.987, 7.042, 23.098], [5.535, 7.931, 19.464], [1.984, 8.296, 21.514], [3.712, 5.222, 15.991], [1.987, 0.321, 21.708], [3.736, 9.708, 21.997], [5.486, 8.296, 21.516], [8.872, 10.349, 15.943], [0.239, 5.892, 23.521], [3.736, 3.085, 23.469], [8.986, 5.569, 21.712], [0.236, 8.332, 23.47], [5.485, 3.046, 21.512], [7.232, 3.084, 23.468], [7.236, 8.334, 23.473], [3.738, 0.645, 23.522], [9.024, 3.937, 18.027], [0.497, 6.912, 19.303], [8.599, 1.417, 17.625], [3.736, 4.457, 21.997], [0.236, 9.707, 22.0], [2.24, 0.446, 14.253], [3.801, 4.231, 19.91], [0.237, 3.084, 23.466], [7.235, 0.645, 23.527], [1.987, 3.047, 21.512], [7.149, 9.405, 19.948], [4.842, 10.188, 15.655], [3.737, 5.894, 23.524], [8.442, 9.316, 17.61], [8.985, 8.296, 21.516], [5.488, 0.321, 21.708], [1.899, 8.361, 19.314], [0.134, 4.434, 16.174], [5.485, 5.571, 21.709], [9.026, 6.448, 17.788], [7.236, 9.707, 22.002], [7.711, 1.644, 15.192], [1.988, 7.041, 23.096], [5.46, 2.796, 19.418], [2.216, 3.326, 14.595], [7.159, 0.198, 18.467], [8.985, 0.32, 21.713], [7.295, 1.66, 19.844], [5.487, 1.792, 23.096], [4.776, 2.384, 14.677], [8.986, 1.792, 23.097], [5.486, 7.042, 23.098], [7.235, 5.895, 23.522], [2.763, 1.548, 16.994], [3.907, 0.162, 18.054], [5.022, 3.871, 17.744], [0.237, 0.644, 23.523], [1.987, 1.794, 23.095], [0.249, 4.186, 19.839], [2.236, 9.538, 17.599], [0.262, 5.339, 18.081], [7.235, 4.458, 21.997], [3.666, 1.638, 19.505], [0.237, 4.458, 21.996], [3.769, 9.51, 19.798], [7.032, 4.233, 19.731], [0.382, 1.659, 19.266], [7.319, 5.457, 18.143], [1.989, 5.572, 21.706], [1.444, 0.229, 15.956], [3.732, 8.335, 23.467], [8.985, 3.046, 21.514], [3.749, 5.446, 18.197], [2.117, 4.12, 17.957], [3.67, 7.004, 19.461], [5.583, 6.6, 17.67], [3.09, 1.983, 13.307], [3.785, 7.738, 15.416], [7.212, 9.555, 14.999], [7.136, 4.977, 14.41], [0.688, 4.564, 14.284], [3.689, 3.186, 16.185], [2.073, 6.632, 17.239], [0.246, 5.073, 12.206], [8.985, 3.014, 16.16], [0.24, 9.364, 19.852], [6.651, 6.758, 14.81], [4.467, 0.362, 12.791], [10.5, 9.398, 15.6], [10.364, 1.51, 15.772], [6.867, 1.354, 12.51], [5.638, 8.338, 15.905], [7.218, 4.349, 16.224], [5.573, 9.223, 17.865], [9.114, 8.04, 19.312], [6.059, 0.777, 14.378]]}, "run_times": ["melt and quench of 2 cells with the learned potential PET-MAD, 64 runs (167 atoms): 2,352 to 5,204 s each on 4 vCPUs (AMD EPYC, Intel Xeon).", "r²SCAN relaxation, 128 runs (167 atoms): 99 to 1,208 s each on 16 vCPUs (AMD EPYC, Intel Xeon).", "HSE06 single point, 4 runs (167 atoms): 460 to 646 s each on 16 vCPUs (AMD EPYC)."]}